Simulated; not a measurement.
{"material": "Zn0.67Mg0.33O with uncompensated vacancies on 6.25% of the O sites, stress-free", "series": ["Zn0.67Mg0.33O with n uncompensated anion vacancies, in a cell of 48 formula units, stress-free: the number n changes"], "method": "Plane-wave PAW DFT in our DFT code, with static nuclei, in a neutral periodic cell of 48 formula units, Zn32Mg16O45. Structures were searched with the learned potential PET-MAD, which also proposed the steps, and relaxed on r²SCAN+rVV10's forces at the k-point (¼, ¼, ¼). Values in r²SCAN, PBEsol and LDA are each relaxed again in that functional, on its own lattice, and HSE06's are single points on the r²SCAN+rVV10 structures. Energies, gaps and charges are taken on four k-points that include Γ, after a search for lower electronic states, which also tries spin in the main method, and in the others if the gap is narrow. A gap is between the last filled and the first empty level there, a defect's included. The smooth cutoff is centred at 570 eV, or 510 eV in HSE06. The cell's size and c/a are free, and it keeps its hexagonal shape. The cations are in one fixed quasi-random arrangement. Coordinations are Hoppe's effective ones, with their weighted bond lengths. The dopants' and vacancies' sites aren't searched again in the reversed state, so it can differ in energy. Uniform reversal is a climbing elastic band on which the columns of atoms along c are held in step. The atoms are otherwise free. A barrier is its top over the starting state. That top wasn't tested for a second unstable direction, so a lower way may lie beside it. The polarisation is half the charge that a reversal moves along c, by Berry phases. Those phases, and the images' and the reversed state's energies, are at (¼, ¼, ¼). The steepest slope is the field along c at which the band's own path would run downhill throughout. Nothing is relaxed in a field, so it only estimates the intrinsic coercive field. Real films switch by nuclei and moving walls, at lower fields. The free path holds no atoms, and its barrier depends on the cell's size. It was searched with PET-MAD, on which its way between the saddles rests. The other methods have only the saddle that is highest in the main one.", "known_errors": ["The checks against measurements give mean differences, for r²SCAN+rVV10 unless another method is named. Our marks were set beforehand. A value's is in brackets, and changes between compositions or stresses have to be within 50% of their size, with 80% going the right way.", "The polarisation, against the remanent one of AlScN, AlBN, AlYN, AlGdN, GaScN and ZnMgO films: 7% off on 15 values (mark 10%); the changes are 37% off; 6 of 6 go the right way. This met our marks.", "The steepest slope of a uniform reversal's energy against its polarisation, in stress-free cells, against alloy films' coercive fields: 4.0 times as large on 9 values (mark 50%). This missed our marks. In clamped AlScN it's 6 times. Films switch by nuclei and moving walls.", "That slope's relative changes, against those of coercive fields: the changes are 39% off; 12 of 14 go the right way. This met our marks.", "Barriers have no measured values. Other dopants weren't checked, nor the effects of vacancies.", "VASP's r²SCAN+rVV10 differs by 1% on 6 barriers (of 228 meV per formula unit on average).", "In undoped crystals, on 24 barriers (of 409 meV per formula unit on average), the differences from the RPA are 3% for r²SCAN+rVV10, 4% for r²SCAN, 8% for PBEsol, 4% for LDA and 2% for HSE06.", "The free path is searched twice, the second time harder, and the lower sound one is kept. ", "Our DFT code warns that the Berry phases' mesh is coarse, but 2×2×4 k-points changed 7 polarisations by 0.2% at most.", "Another quasi-random arrangement of the dopants changed 12 uniform barriers by 4% on average, and 19 meV per formula unit at most."], "starting_state": {"r²SCAN+rVV10": {"a_A": 3.209, "c_A": 5.093, "c_over_a": 1.587, "mean_u": 0.3864, "least_and_most_buckling_of_a_column_A": [0.56, 0.73], "volume_per_cation_site_A3": 22.7, "by_element": {"Zn": {"coordination": 3.6, "bond_A": 1.976, "bader_charge_e": 1.15}, "Mg": {"coordination": 4.0, "bond_A": 1.956, "bader_charge_e": 1.73}, "O": {"coordination": 4.0, "bond_A": 1.968, "bader_charge_e": -1.44}}}, "gap_eV": {"r²SCAN+rVV10": 2.72, "HSE06": 3.54}}, "uniform_reversal": {"by the layered hexagonal structure": {"motion": "Each buckled layer flattens, and buckles the other way.", "barrier_meV_per_formula_unit": {"r²SCAN+rVV10": 61.5, "r²SCAN": 70.1, "PBEsol": 68.9, "LDA": 66.9, "HSE06": 78.5}, "polarisation_uC_per_cm2": {"r²SCAN+rVV10": 83.8, "r²SCAN": 83.5, "PBEsol": 83.7, "LDA": 86.0}, "steepest_slope_as_a_field_there_and_back_MV_per_cm": {"r²SCAN+rVV10": [11.7, 12.0], "r²SCAN": [13.3, 13.3], "PBEsol": [12.7, 12.9], "LDA": [12.2, 12.4]}, "reversed_state's_energy_meV_per_formula_unit": {"r²SCAN+rVV10": 0.4, "r²SCAN": 0.3, "PBEsol": 0.3, "LDA": 0.4}, "r²SCAN+rVV10": {"anions'_mean_travel_against_the_cations_A": 1.183, "effective_charge_of_an_anion_over_that_travel_e": -2.14, "images": {"charge_switched_uC_per_cm2": [0.0, 6.0, 13.8, 24.5, 39.5, 59.4, 83.2, 107.3, 127.2, 142.5, 153.5, 161.5, 167.5], "energy_meV_per_formula_unit": [0.0, 5.1, 17.8, 34.2, 49.2, 57.1, 61.8, 57.8, 50.9, 36.0, 18.9, 5.7, 0.4], "largest_force_left_eV_per_A": 0.06}}, "top": {"r²SCAN+rVV10": {"a_A": 3.398, "c_A": 4.352, "c_over_a": 1.281, "mean_u": 0.4994, "least_and_most_buckling_of_a_column_A": [0.0, 0.0], "volume_per_cation_site_A3": 21.76, "by_element": {"Zn": {"coordination": 4.2, "bond_A": 2.037, "bader_charge_e": 1.17}, "Mg": {"coordination": 4.7, "bond_A": 2.022, "bader_charge_e": 1.74}, "O": {"coordination": 4.6, "bond_A": 2.029, "bader_charge_e": -1.45}}}, "gap_eV": {"r²SCAN+rVV10": 2.08, "HSE06": 2.88}}}}, "lowest_free_path_found": {"search": "PET-MAD relaxed 10 paths, towards 1 reversed state. The one that was kept, by its r²SCAN+rVV10 top, began as the route by the layered hexagonal structure, taken by single columns. It has 15 high summits in PET-MAD, of which r²SCAN+rVV10 refined 2.", "barrier_meV_per_formula_unit": {"r²SCAN+rVV10": 58.3, "r²SCAN": 54.4, "PBEsol": 52.2, "LDA": 57.8, "HSE06": 49.7}, "r²SCAN+rVV10": {"barrier_eV_per_cell": 2.8, "barrier_over_the_lowest_uniform_one": 0.95, "columns_at_the_top": {"under a fifth of the way": 9, "on their way": 1, "over four fifths of the way": 13}}, "top": {"r²SCAN+rVV10": {"a_A": 3.233, "c_A": 5.106, "c_over_a": 1.579, "mean_u": 0.5173, "least_and_most_buckling_of_a_column_A": [-0.58, 0.65], "volume_per_cation_site_A3": 23.11, "by_element": {"Zn": {"coordination": 3.6, "bond_A": 1.97, "bader_charge_e": 1.15}, "Mg": {"coordination": 4.0, "bond_A": 1.96, "bader_charge_e": 1.74}, "O": {"coordination": 3.9, "bond_A": 1.966, "bader_charge_e": -1.44}}}, "gap_eV": {"r²SCAN+rVV10": 2.6, "HSE06": 3.4}}}, "changes": {"from": "ZnO with Mg on 33.3% of the cation sites, stress-free", "the barrier to uniform reversal by the layered hexagonal structure, in meV per formula unit": {"r²SCAN+rVV10": 10.3, "r²SCAN": 10.3, "PBEsol": 9.6, "LDA": 10.5, "HSE06": 8.5, "methods_agree_on_the_sign": "yes"}, "the barrier on the lowest free path found, in meV per formula unit": {"r²SCAN+rVV10": 7.2, "r²SCAN": -5.4, "PBEsol": -7.1, "LDA": 1.5, "HSE06": -20.3, "methods_agree_on_the_sign": "no", "note": "The two paths differ in kind, as only one has its rows in step at its top."}, "the polarisation that reverses by the layered hexagonal structure, in μC/cm²": {"r²SCAN+rVV10": 1.3, "r²SCAN": 1.3, "PBEsol": 1.1, "LDA": 1.1, "methods_agree_on_the_sign": "yes"}}, "r²SCAN+rVV10_structure_at_the_top_by_the_layered_hexagonal_structure": {"cell_A": [[10.195, 0.0, 0.0], [0.0, 11.772, 0.0], [0.0, 0.0, 8.704]], "fractional_positions": {"Zn": "0.0010 0.0010 0.9608; 0.1672 0.2479 0.9725; 0.9998 0.1392 0.2242; 0.9981 0.9999 0.4823; 0.1647 0.2479 0.4711; 0.0000 0.1487 0.7194; 0.1666 0.4133 0.7208; 0.9982 0.6671 0.2217; 0.1417 0.9291 0.2226; 0.9971 0.4980 0.4712; 0.9988 0.6676 0.7223; 0.1476 0.9268 0.7210; 0.3320 0.1665 0.2241; 0.5008 0.4179 0.2242; 0.5222 0.2383 0.4733; 0.3336 0.5003 0.9722; 0.5004 0.7503 0.9727; 0.5019 0.9177 0.2231; 0.5009 0.7533 0.4715; 0.5012 0.9175 0.7209; 0.8341 0.2474 0.9732; 0.6672 0.1651 0.2195; 0.6655 0.0227 0.4714; 0.8142 0.2370 0.4704; 0.6662 0.1659 0.7280; 0.8343 0.4118 0.7207; 0.6678 0.5009 0.9730; 0.8576 0.9302 0.2224; 0.6682 0.4987 0.4713; 0.8321 0.7563 0.4712; 0.6704 0.6693 0.7216; 0.8521 0.9287 0.7214", "Mg": "0.1655 0.4128 0.2231; 0.9996 0.4999 0.9726; 0.1633 0.7527 0.9727; 0.1634 0.7527 0.4713; 0.3314 0.9988 0.9728; 0.4996 0.2508 0.9721; 0.3330 0.0001 0.4707; 0.3332 0.1665 0.7195; 0.5019 0.4165 0.7198; 0.3318 0.6692 0.2236; 0.3348 0.4980 0.4716; 0.3315 0.6683 0.7204; 0.6690 0.9988 0.9729; 0.8338 0.4107 0.2237; 0.8358 0.7539 0.9726; 0.6690 0.6694 0.2228", "O": "0.1598 0.2421 0.2242; 0.9938 0.1647 0.4734; 0.1651 0.4158 0.4641; 0.1616 0.2459 0.7188; 0.0004 0.1648 0.9697; 0.1679 0.4151 0.9793; 0.9987 0.4995 0.2156; 0.1641 0.7565 0.2226; 0.9967 0.6663 0.4737; 0.1634 0.9195 0.4702; 0.9998 0.4983 0.7277; 0.1651 0.7564 0.7208; 0.9996 0.6668 0.9698; 0.1638 0.9185 0.9729; 0.3274 0.9985 0.2230; 0.4999 0.2500 0.2142; 0.3405 0.1684 0.4781; 0.5028 0.4089 0.4792; 0.3277 0.9977 0.7200; 0.5016 0.2491 0.7304; 0.3337 0.1653 0.9649; 0.4998 0.4183 0.9642; 0.3334 0.5005 0.2301; 0.4994 0.7506 0.2230; 0.3311 0.6683 0.4720; 0.5056 0.9235 0.4721; 0.3322 0.5000 0.7132; 0.5009 0.7492 0.7206; 0.3301 0.6676 0.9714; 0.4998 0.9180 0.9714; 0.6739 0.9985 0.2153; 0.8388 0.2407 0.2239; 0.8326 0.4082 0.4656; 0.6726 0.9996 0.7284; 0.8359 0.2442 0.7193; 0.6663 0.1661 0.9732; 0.8333 0.4135 0.9782; 0.6682 0.4999 0.2230; 0.8359 0.7596 0.2172; 0.6688 0.6675 0.4651; 0.8278 0.9245 0.4722; 0.6708 0.5016 0.7206; 0.8344 0.7584 0.7261; 0.6694 0.6685 0.9789; 0.8378 0.9201 0.9711"}}, "run_times": ["one route's r²SCAN+rVV10 relaxations and elastic bands in our DFT code, with starts and steps from PET-MAD (93 atoms): 504 s on 8 vCPUs (AMD EPYC).", "a search for paths with PET-MAD, and its r²SCAN+rVV10 saddles in our DFT code, 2 runs (93 atoms): 1,809 to 2,768 s each on 16 vCPUs (AMD EPYC, Intel Xeon).", "r²SCAN+rVV10 single points in our DFT code, with a search for lower electronic states and Bader charges (93 atoms): 733 s on 8 vCPUs (AMD EPYC).", "the phases, bands and saddle relaxed again in r²SCAN, in our DFT code, with steps from PET-MAD (93 atoms): 1,055 s on 8 vCPUs (AMD EPYC).", "r²SCAN single points in our DFT code, with a search for lower electronic states (93 atoms): 123 s on 8 vCPUs (AMD EPYC).", "the phases, bands and saddle relaxed again in PBEsol, in our DFT code, with steps from PET-MAD (93 atoms): 1,125 s on 8 vCPUs (Intel Xeon).", "PBEsol single points in our DFT code, with a search for lower electronic states (93 atoms): 133 s on 8 vCPUs (Intel Xeon).", "the phases, bands and saddle relaxed again in LDA, in our DFT code, with steps from PET-MAD (93 atoms): 1,314 s on 8 vCPUs (AMD EPYC).", "LDA single points in our DFT code, with a search for lower electronic states (93 atoms): 272 s on 8 vCPUs (Intel Xeon).", "HSE06 single points in our DFT code, with a search for lower electronic states (93 atoms): 2,684 s on 16 vCPUs (Intel Xeon).", "r²SCAN+rVV10 single points in our DFT code, with a search for lower electronic states and Berry phases (93 atoms): 281 s on 8 vCPUs (Intel Xeon).", "r²SCAN single points in our DFT code, with a search for lower electronic states and Berry phases (93 atoms): 189 s on 8 vCPUs (Intel Xeon).", "PBEsol single points in our DFT code, with a search for lower electronic states and Berry phases (93 atoms): 238 s on 8 vCPUs (Intel Xeon).", "LDA single points in our DFT code, with a search for lower electronic states and Berry phases (93 atoms): 270 s on 8 vCPUs (Intel Xeon)."]}